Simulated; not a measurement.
{"material": "amorphous SiO₂/largely crystalline HfO₂ with an oxide layer of 75% Ce and 25% Nb", "family": "dipole layers between amorphous silica and largely crystalline hafnia", "design": {"dopant": "Nb", "codopant": "Ce", "share": 75}, "added_cations_1e14_per_cm2": {"Ce": 5.44, "Nb": 1.81}, "method": "Learned potentials made this structure. NEP89 quenched the two films, and PET-MAD relaxed them, and then, with every mass set to 25 u, melted the middle of the stack at 5000 K, held it at 3200 K for 4.5 ps, cooled it to 1400 K in 9 ps and then to 100 K, and relaxed it. r²SCAN at 500 eV (PAW, Γ point, dipole correction) then relaxed it for up to 12 steps, towards 0.12 eV/Å. Atoms tagged 0 stayed where the potentials put them, and those tagged 2 moved as one body. The undoped stacks' and crystalline oxides' values were calculated beforehand in the DFT code, with the same PAW files. A threshold shift is the vacuum step of a blank, which is the same stack with a layer of HfO₂, less this stack's.", "check_against_measurements": "This method missed its check: for six elements, differences between mean shifts were 0.32 V off, where 0.25 was allowed and predicting no change gives 0.44. That supports a large change's direction, and not its size. The other quantities are unchecked. No measured shift was compared for Ce. No measured shift was compared for Nb.", "limits": "There is no silicon channel, gate metal or fixed charge, and the layer was put at the interface by hand. The potentials have no explicit long-range electrostatics. PET-MAD's energies favour large dipoles more than r²SCAN's do, so it probably exaggerates differences between layers. The slab's free faces can set its gap. The melt's height is fixed by an assumed volume for each oxide, which the added thickness mostly repeats.", "note": "This is one small glass. Its step scatters from glass to glass by 0.6 to 1.2 V, depending on the layer, so only the mean of many is a prediction. A state's shares are as the DFT code divides it among the atoms, and another division would give other shares.", "zero_of_the_shifts": "The blank only adds HfO₂ to HfO₂, which should shift nothing, yet its vacuum step lies 0.26 ± 0.05 V from that of the stack with no layer, for an unknown cause. So the zero of these shifts is unsure by about that much, and those from the blank were mostly more negative than the measured ones.", "threshold_shift_of_all_cells_V": {"mean": -0.548, "standard_error": 0.058, "cells": 121, "mean_from_the_stack_with_no_layer": -0.285}, "r2SCAN": {"vacuum_step_hafnia_less_silica_eV": -1.135, "slab_gap_eV": 0.866, "highest_filled_state_shares": {"O": 0.95, "Si": 0.0, "Hf": 0.04, "Nb": 0.0, "Ce": 0.01}, "lowest_empty_state_shares": {"O": 0.03, "Si": 0.0, "Hf": 0.0, "Nb": 0.0, "Ce": 0.97}, "threshold_shift_V": 0.118, "largest_force_left_eV_per_angstrom": 0.756, "dopants": {"Ce": {"effective_coordination_number": 5.06, "oxygen_bond_angstrom": 2.231, "share_of_its_oxygens_on_Si": 0.41, "share_of_its_oxygens_on_Hf": 0.37}, "Nb": {"effective_coordination_number": 4.26, "oxygen_bond_angstrom": 1.902, "share_of_its_oxygens_on_Si": 0.22, "share_of_its_oxygens_on_Hf": 0.22}}, "Si_O_Si_bridges": 43, "oxygens_on_one_Si": 12, "O_O_bonds": 0}, "structure_from_the_learned_potentials": {"cell_angstrom": [10.5, 10.5, 30.0], "elements": "O Si O O O Si Si Si Si O O Si O O O O Si O O O O O O Si O Si O O O O O Si O O O O Si O O Si O O Si O Si Si O O O Si Si Si Si O Si Si O Si O O O Si Si O O O O O O O O O O Hf O O O Hf Hf Hf O O O Hf O O O O Hf Hf Hf Hf O Hf Hf O O O O O Hf Hf O O O Hf Hf Hf O O O O O O O Hf O O O O O O O Hf O O Hf Hf Hf O O Hf O O O O Hf O O O O O O Hf Nb O O Ce Ce O Ce O O O Ce O O O O Nb O O Ce O O Ce O O O", "tags": "1001110111111100000110001101011101111010101110000101000111010000011100012222111221212111111121221122212122212222111211122112121221112211221122121111111111111111111111111", "positions_angstrom": [[4.272, 0.719, 11.903], [4.524, 10.298, 6.04], [1.972, 4.996, 6.586], [3.135, 0.213, 9.608], [1.169, 4.431, 10.526], [4.631, 7.254, 13.872], [3.104, 3.962, 7.156], [8.085, 5.287, 14.31], [4.869, 9.514, 11.697], [1.009, 8.667, 10.358], [6.246, 6.878, 17.77], [1.705, 9.345, 11.657], [7.3, 5.536, 15.702], [7.887, 3.859, 11.027], [4.598, 0.019, 7.678], [3.506, 0.895, 5.377], [0.924, 6.164, 7.051], [7.426, 4.479, 6.433], [9.435, 8.549, 8.75], [0.514, 7.607, 15.166], [6.492, 10.082, 11.768], [1.912, 10.171, 6.982], [0.801, 6.593, 8.62], [9.848, 1.529, 6.384], [8.828, 9.362, 12.009], [5.928, 6.233, 16.336], [3.828, 8.836, 5.816], [8.117, 1.645, 12.056], [4.62, 3.964, 6.489], [0.056, 9.559, 18.888], [3.638, 5.005, 11.19], [0.015, 7.626, 9.618], [3.237, 8.404, 8.334], [5.712, 3.6, 11.949], [1.237, 6.117, 13.016], [3.271, 8.957, 11.689], [2.967, 1.095, 10.923], [7.57, 10.186, 7.633], [7.966, 3.85, 13.567], [2.565, 8.672, 6.86], [1.626, 0.498, 11.635], [9.697, 3.078, 6.791], [7.198, 2.984, 12.401], [5.328, 8.194, 12.699], [4.427, 4.417, 12.463], [2.15, 1.126, 6.26], [9.974, 0.565, 7.697], [9.91, 5.659, 6.667], [6.497, 2.114, 7.02], [2.731, 4.189, 10.128], [7.138, 0.727, 6.45], [8.002, 0.162, 11.477], [8.919, 4.444, 7.139], [8.658, 4.427, 8.757], [4.135, 9.626, 8.963], [7.326, 4.645, 9.685], [5.172, 9.117, 10.069], [1.479, 7.48, 13.886], [6.092, 4.233, 8.635], [1.057, 8.799, 13.024], [2.488, 2.455, 7.156], [8.942, 10.105, 8.515], [6.124, 3.7, 7.092], [1.508, 7.546, 6.377], [8.492, 1.073, 5.605], [6.981, 6.174, 10.135], [8.483, 0.268, 9.915], [9.712, 6.774, 10.763], [3.309, 4.565, 8.621], [6.03, 0.002, 5.504], [0.724, 1.404, 5.527], [2.981, 2.62, 10.494], [3.619, 2.807, 22.805], [5.369, 3.924, 23.087], [0.122, 5.334, 22.605], [5.362, 5.295, 24.555], [3.076, 7.538, 14.218], [7.134, 0.282, 20.455], [7.089, 5.464, 20.518], [7.122, 1.341, 24.196], [7.12, 0.084, 22.614], [8.87, 1.467, 20.642], [1.868, 0.045, 24.568], [5.4, 2.892, 19.34], [7.116, 8.058, 22.797], [3.67, 4.189, 19.045], [0.244, 6.96, 18.894], [9.384, 3.4, 17.065], [1.916, 8.2, 19.24], [3.654, 0.383, 20.541], [0.167, 5.608, 20.499], [1.901, 2.979, 19.256], [3.607, 5.335, 22.605], [8.856, 2.943, 19.139], [8.873, 3.923, 23.089], [8.866, 5.297, 24.556], [1.804, 9.452, 20.929], [5.376, 4.17, 20.973], [8.874, 0.045, 24.566], [5.37, 0.046, 24.569], [5.367, 9.176, 23.096], [3.661, 5.655, 20.436], [3.616, 0.083, 22.612], [1.984, 8.749, 17.208], [0.122, 2.808, 22.807], [3.613, 6.586, 24.19], [1.87, 3.925, 23.093], [0.117, 0.39, 20.465], [0.121, 0.085, 22.608], [0.115, 8.059, 22.8], [5.373, 2.488, 24.616], [1.862, 7.738, 24.62], [8.882, 4.164, 20.917], [5.346, 9.465, 20.886], [0.856, 3.102, 14.81], [3.621, 1.338, 24.196], [4.765, 5.095, 16.363], [8.7, 6.678, 20.342], [5.526, 6.71, 20.459], [1.872, 2.487, 24.623], [5.367, 7.735, 24.618], [6.322, 1.955, 13.67], [7.081, 4.209, 18.965], [7.114, 6.588, 24.185], [0.172, 4.32, 19.008], [7.112, 5.334, 22.601], [5.287, 8.282, 18.955], [8.867, 9.176, 23.092], [0.121, 1.336, 24.196], [1.893, 1.491, 20.677], [9.571, 0.76, 15.928], [8.972, 8.275, 19.141], [7.123, 2.809, 22.802], [8.863, 7.738, 24.617], [8.95, 9.455, 20.946], [1.858, 4.214, 20.947], [1.865, 9.176, 23.093], [3.615, 8.058, 22.806], [3.594, 3.335, 13.403], [7.08, 1.702, 18.898], [1.866, 5.296, 24.567], [8.871, 2.488, 24.623], [9.13, 7.913, 17.138], [0.115, 6.59, 24.19], [4.586, 1.601, 13.99], [4.766, 5.686, 13.404], [5.204, 9.399, 17.208], [10.174, 5.867, 16.734], [3.602, 10.457, 16.804], [0.123, 1.766, 18.836], [7.579, 7.678, 11.495], [3.573, 7.049, 18.917], [7.849, 6.395, 13.137], [1.579, 0.633, 16.249], [0.145, 9.464, 16.374], [1.638, 5.586, 16.458], [4.229, 10.391, 14.499], [9.659, 5.339, 14.644], [3.538, 9.569, 19.058], [0.21, 2.252, 16.269], [1.9, 6.718, 20.757], [1.848, 3.0, 17.213], [2.985, 4.133, 15.736], [4.216, 2.164, 15.757], [5.4, 1.504, 20.803], [10.311, 4.95, 12.082], [5.497, 7.365, 15.222], [7.191, 9.238, 19.084], [3.749, 1.669, 18.833]]}, "structure_after_r2SCAN": {"cell_angstrom": [10.5, 10.5, 30.0], "elements": "O Si O O O Si Si Si Si O O Si O O O O Si O O O O O O Si O Si O O O O O Si O O O O Si O O Si O O Si O Si Si O O O Si Si Si Si O Si Si O Si O O O Si Si O O O O O O O O O O Hf O O O Hf Hf Hf O O O Hf O O O O Hf Hf Hf Hf O Hf Hf O O O O O Hf Hf O O O Hf Hf Hf O O O O O O O Hf O O O O O O O Hf O O Hf Hf Hf O O Hf O O O O Hf O O O O O O Hf Nb O O Ce Ce O Ce O O O Ce O O O O Nb O O Ce O O Ce O O O", "tags": "1001110111111100000110001101011101111010101110000101000111010000011100012222111221212111111121221122212122212222111211122112121221112211221122121111111111111111111111111", "positions_angstrom": [[4.368, 0.811, 11.748], [4.524, 10.298, 6.04], [1.972, 4.996, 6.586], [3.12, 0.247, 9.544], [1.26, 4.522, 10.516], [4.744, 7.397, 13.854], [3.104, 3.962, 7.156], [8.054, 5.495, 14.098], [4.933, 9.643, 11.652], [1.042, 8.689, 10.331], [6.558, 7.166, 17.724], [1.768, 9.416, 11.582], [7.668, 5.857, 15.649], [7.642, 3.933, 11.046], [4.598, 0.019, 7.678], [3.506, 0.895, 5.377], [0.924, 6.164, 7.051], [7.426, 4.479, 6.433], [9.435, 8.549, 8.75], [0.586, 7.675, 14.994], [6.557, 10.201, 11.721], [1.912, 10.171, 6.982], [0.801, 6.593, 8.62], [9.848, 1.529, 6.384], [8.864, 9.456, 12.123], [6.257, 6.414, 16.309], [3.828, 8.836, 5.816], [8.267, 1.774, 11.996], [4.62, 3.964, 6.489], [-0.041, 9.921, 18.333], [3.767, 5.118, 11.105], [0.032, 7.633, 9.622], [3.237, 8.404, 8.334], [5.575, 3.51, 12.255], [1.525, 6.171, 12.948], [3.334, 9.044, 11.626], [3.007, 1.146, 10.852], [7.57, 10.186, 7.633], [7.867, 3.96, 13.629], [2.565, 8.672, 6.86], [1.666, 0.563, 11.576], [9.697, 3.078, 6.791], [7.215, 3.004, 12.462], [5.382, 8.341, 12.686], [4.35, 4.565, 12.488], [2.15, 1.126, 6.26], [9.974, 0.565, 7.697], [9.91, 5.659, 6.667], [6.497, 2.114, 7.02], [2.801, 4.248, 10.123], [7.138, 0.727, 6.45], [8.075, 0.25, 11.512], [8.919, 4.444, 7.139], [8.658, 4.427, 8.757], [4.135, 9.626, 8.963], [7.311, 4.704, 9.651], [5.23, 9.182, 10.045], [1.651, 7.549, 13.784], [6.092, 4.233, 8.635], [1.157, 8.888, 12.982], [2.488, 2.455, 7.156], [8.942, 10.105, 8.515], [6.124, 3.7, 7.092], [1.508, 7.546, 6.377], [8.492, 1.073, 5.605], [7.042, 6.267, 10.017], [8.526, 0.232, 9.94], [9.732, 6.812, 10.785], [3.309, 4.565, 8.621], [6.03, 0.002, 5.504], [0.724, 1.404, 5.527], [3.035, 2.691, 10.51], [3.564, 3.221, 22.253], [5.314, 4.337, 22.535], [0.067, 5.748, 22.053], [5.307, 5.708, 24.004], [3.206, 7.727, 14.229], [7.093, 0.716, 19.922], [7.011, 5.936, 19.929], [7.067, 1.754, 23.644], [7.065, 0.498, 22.062], [8.815, 1.878, 20.123], [1.813, 0.458, 24.016], [5.385, 3.308, 18.712], [7.061, 8.472, 22.245], [3.516, 4.594, 18.385], [0.19, 7.324, 18.344], [9.411, 3.73, 16.489], [1.85, 8.588, 18.712], [3.607, 0.84, 20.021], [0.087, 5.998, 19.964], [1.792, 3.317, 18.713], [3.552, 5.748, 22.053], [8.813, 3.317, 18.624], [8.818, 4.336, 22.538], [8.811, 5.711, 24.005], [1.701, 9.837, 20.39], [5.291, 4.574, 20.34], [8.819, 0.459, 24.014], [5.314, 0.459, 24.018], [5.312, 9.589, 22.545], [3.575, 6.03, 19.884], [3.561, 0.497, 22.061], [1.924, 9.197, 16.724], [0.066, 3.221, 22.255], [3.558, 6.999, 23.638], [1.815, 4.339, 22.541], [0.049, 0.745, 19.924], [0.066, 0.499, 22.057], [0.06, 8.473, 22.248], [5.318, 2.901, 24.064], [1.807, 8.152, 24.068], [8.854, 4.585, 20.371], [5.309, 9.898, 20.368], [0.381, 3.265, 13.926], [3.566, 1.752, 23.644], [5.268, 5.136, 16.446], [8.671, 7.097, 19.82], [5.392, 7.13, 20.066], [1.817, 2.901, 24.071], [5.312, 8.149, 24.066], [6.491, 1.839, 13.595], [7.109, 4.596, 18.451], [7.059, 7.002, 23.634], [0.104, 4.724, 18.431], [7.057, 5.747, 22.049], [5.228, 8.709, 18.573], [8.812, 9.589, 22.541], [0.066, 1.75, 23.645], [1.83, 1.881, 20.158], [9.391, 1.099, 15.561], [8.866, 8.668, 18.578], [7.068, 3.222, 22.25], [8.808, 8.151, 24.065], [8.882, 9.855, 20.396], [1.798, 4.597, 20.374], [1.81, 9.589, 22.541], [3.56, 8.472, 22.254], [3.418, 3.564, 13.395], [7.048, 2.109, 18.339], [1.811, 5.709, 24.015], [8.816, 2.902, 24.071], [9.096, 8.243, 16.589], [0.06, 7.003, 23.638], [4.685, 1.924, 13.789], [4.734, 5.798, 13.449], [5.087, 9.621, 16.756], [10.257, 6.144, 16.384], [3.508, 10.821, 16.411], [0.07, 2.133, 18.347], [7.648, 7.784, 11.372], [3.549, 7.435, 18.371], [7.387, 6.481, 13.01], [1.421, 0.964, 15.533], [0.046, 9.76, 15.755], [1.828, 5.866, 16.152], [4.104, 10.76, 14.256], [9.643, 5.752, 14.069], [3.477, 9.957, 18.617], [0.102, 2.525, 15.6], [1.841, 7.105, 20.209], [1.74, 3.256, 16.6], [3.296, 4.504, 15.769], [4.45, 2.493, 15.576], [5.359, 1.934, 20.208], [10.524, 4.881, 12.175], [5.63, 7.424, 15.197], [7.125, 9.694, 18.554], [3.658, 2.091, 18.308]]}, "run_times": ["melt and quench of 2 cells with the learned potential PET-MAD, 64 runs (169 atoms): 2,095 to 5,695 s each on 4 vCPUs (AMD EPYC, Intel Xeon).", "r²SCAN relaxation, 127 runs (169 atoms): 546 to 6,864 s each on 16 vCPUs (AMD EPYC, Intel Xeon).", "HSE06 single point, 4 runs (169 atoms): 672 to 1,962 s each on 16 vCPUs (AMD EPYC, Intel Xeon).", "r²SCAN relaxation, with no result as it passed its time limit: 21,604 s on 16 vCPUs (Intel Xeon)."]}